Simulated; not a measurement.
{"formula": "CaLaRhPt", "space_group": "Amm2", "property": "orbital make-up of the electronic states", "method": {"name": "r²SCAN, with Löwdin's projections of the states", "program": "our DFT code", "known_error": "In our tests on 61 crystals, our DFT code and VASP agreed within 0.05 eV on a centre and 1 point on a share nine times in ten, but another choice of orbitals often changes a share by 10 to 60% of itself, and typically moves a centre by 0.1 eV, or by 0.3 for an early metal's d and 0.7 for a metal's p."}, "notes": ["Our DFT code projects the states on free atoms' orbitals, made orthogonal by Löwdin's method, and our own script averages over energy, so counts and shares are approximate.", "A shell's centre is the mean energy of the middle 80% of its filled states, over all its element's atoms, and its marks are the means around their 10% and 90% points. Its count includes its share of the bonds, so a formally empty shell has one too.", "Energies are from the Fermi level, and states are counted down to −12 eV, or −17 for La 5d. A shell may have gaps between its marks, so its centre is a mean and needn't be a level. Weight in a distant band can pull a mark far out, and the centre too.", "Densities of states are of both spins, and are converged to about 5%, except beside narrow peaks and in dips. Those at the Fermi level are averaged over about 0.1 eV, so beside a steep edge they take in its tail.", "The rest of the states lies in shells that aren't named, such as most elements' outer s, or in no orbital, as between the atoms. Most metals' empty p shells aren't projected on, so their neighbours' counts and shares take in part of that weight.", "The empty d shell of Ca is projected on for the shares, and not for the counts.", "The d shells of Ca and La are wide enough to take in part of the neighbours' states, so their weight in the filled states and at the Fermi level can be too high.", "The f shell of La is empty in the free atom, so its count is mixed in from other states, and its weight in the filled states and at the Fermi level depends much on the projection.", "These states are calculated without spin–orbit coupling, which would split Pt 5d."], "structure": {"cell": {"a": 4.21, "b": 3.984, "c": 11.1}, "sites": [["Ca", "2a", 0, 0, 0], ["La", "2b", 0.5, 0, 0.2809], ["Rh", "2a", 0, 0, 0.7221], ["Pt", "2b", 0.5, 0, 0.5587]], "relaxed_in": "r²SCAN", "starting_structure": "a calculated one from the Alexandria database"}, "values": {"filled_shells": {"La 5d": {"electrons_per_atom": 2.2, "centre_eV": -2.15, "lower_mark_eV": -3.9, "upper_mark_eV": -0.6}, "La 4f": {"electrons_per_atom": 0.2, "centre_eV": -1.59, "lower_mark_eV": -3.4, "upper_mark_eV": -0.5}, "Rh 4d": {"electrons_per_atom": 8.6, "centre_eV": -1.72, "lower_mark_eV": -3.4, "upper_mark_eV": -0.8}, "Pt 5d": {"electrons_per_atom": 9.3, "centre_eV": -2.86, "lower_mark_eV": -3.6, "upper_mark_eV": -1.3}}, "states_at_the_fermi_level_per_eV_per_atom": 0.18, "mean_states_per_eV_per_atom_in_ranges_from_the_fermi_level": {"−1.5 to 0 eV": 1.19, "−0.3 to 0 eV": 0.27, "0 to 0.3 eV": 0.2, "0 to 1.5 eV": 0.52}, "shares_at_the_fermi_level_percent": {"La 5d": 23, "Rh 4d": 18, "Ca 3d": 12, "Pt 5d": 9, "La 4f": 3, "the rest": 36}, "states_at_the_fermi_level_per_eV_per_atom_of_its_element": {"Ca 3d": 0.084, "La 5d": 0.16, "La 4f": 0.021, "Rh 4d": 0.13, "Pt 5d": 0.062}}, "ground_state": {"method": "r²SCAN", "program": "our DFT code", "energy_above_hull_meV_per_atom": 47, "magnetic_order": "none"}, "notes_on_the_results": {"notes": ["Within 1.5 eV of the Fermi level the density of states, per eV and atom and averaged over about 0.1 eV, is highest (2.12) at −1.20 eV. It stays above half of that from −1.93 to −0.78 eV, which reaches beyond those 1.5 eV. Within 1.5 eV of the Fermi level it is lowest (0.14) at −0.05 eV."]}, "run_times": {"this_property": ["Our DFT code, r²SCAN single point with density of states, 2 runs (4 atoms, 900 k-points, 5,184-point k-mesh for the density of states): 25 to 29 s each on 16 vCPUs (AMD EPYC).", "Of these, the runs added for the analysis of the shells (methods run: r²SCAN) used 7.7 vCPU-minutes.", "Of these, the runs added for the analysis of the Fermi level (methods run: r²SCAN) used 6.7 vCPU-minutes.", "A calculation may also rest on runs that weren't added for it."]}}